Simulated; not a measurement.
{"formula": "Ta2NbIr", "space_group": "Fm-3m", "property": "relaxed structure and formation energy", "method": {"name": "r²SCAN", "program": "our DFT code", "known_error": "On alloys and other crystals with few anions or none in our tests, it missed measured formation enthalpies by 0.05 eV per atom and volumes by 1.5% on average. Its competing phases and elements may have used any of our builds. Put on one zero, their energies agreed within 0.13 meV per atom in nine of ten, but about one magnetic run in fifty ended in another state."}, "notes": ["A learned potential took the relaxation's first steps, and DFT finished it. No distortion of lower symmetry was looked for, except any that an order of spins or orbitals brings, so the crystal may be unstable against one.", "The values with spin–orbit coupling rest on a further run, with no atom moved. All the others leave it out. In our tests on six compounds, our DFT code and VASP differed by 0.01 eV per atom on average in the coupling's effect on the formation energy.", "The hull is built from a list of measured and predicted phases of these elements, in the same method. Most of those were relaxed by a learned potential and then loosely by DFT, which in a few left the potential's cell as it was.", "In our tests the cohesive energies of 22 transition metals missed by 0.4 eV per atom on average, and a compound carries its elements' errors in proportion.", "The states at the Fermi level are averaged over about 0.1 eV.", "The formation energy is relative to bcc Ta, bcc Nb and fcc Ir.", "The relaxed crystal is itself among the listed phases, one from the Materials Project."], "values": {"formation_energy_eV_per_atom": -0.446, "energy_above_hull_meV_per_atom": 80, "cohesive_energy_eV_per_atom": 7.81, "band_gap_eV": 0.0, "states_at_fermi_level_per_eV_per_atom": 0.28, "unenhanced_sommerfeld_coefficient_mJ_per_K2_per_mol_of_atoms": 0.65, "density_g_per_cm3": 16.12, "volume_Å3_per_atom": 16.66, "magnetic_order": "none", "formation_energy_with_spin_orbit_eV_per_atom": -0.468, "band_gap_with_spin_orbit_eV": 0.0, "states_at_fermi_level_with_spin_orbit_per_eV_per_atom": 0.22, "dimensions_of_bonding": 3, "is_polar": false, "nearest_neighbours_Å": {"Ta–Ir": 2.79, "Ta–Nb": 2.79}, "neighbours": {"Ta": "4 Nb at 2.79 Å, 4 Ir at 2.79 Å and 6 Ta at 3.22 Å", "Nb": "8 Ta at 2.79 Å and 6 Ir at 3.22 Å", "Ir": "8 Ta at 2.79 Å and 6 Nb at 3.22 Å"}, "lowest_mixture_of_other_formulas": [{"formula": "Ta5NbIr2", "space_group": "P-4m2", "share_of_atoms": 0.667, "formation_energy_eV_per_atom": -0.534, "structure_is_from": "OQMD"}, {"formula": "TaNb2Ir", "space_group": "Ama2", "share_of_atoms": 0.333, "formation_energy_eV_per_atom": -0.507, "structure_is_from": "OQMD"}], "energy_above_that_mixture_meV_per_atom": 79}, "structure": {"cell": {"a": 6.436}, "sites": [["Ta", "8c", 0.25, 0.25, 0.25], ["Nb", "4a", 0, 0, 0], ["Ir", "4b", 0.5, 0.5, 0.5]], "relaxed_in": "r²SCAN", "before_relaxation": {"source": "a calculated one from the Materials Project", "space_group": "Fm-3m", "cell": {"a": 6.451}, "sites": [["Ta", "8c", 0.25, 0.25, 0.25], ["Nb", "4a", 0, 0, 0], ["Ir", "4b", 0.5, 0.5, 0.5]]}}, "notes_on_the_results": {"notes": ["The crystal lies 80 meV per atom above another structure of this formula, one from OQMD in space group Ama2. That structure has a formation energy of −0.525 eV per atom and 17.0 Å³ per atom, and is listed with 8 atoms in its primitive cell. On its own mesh of k-points, that structure's gap is zero in r²SCAN.", "No lower state came from starting with parallel or opposed spins.", "It has no gap, as the valence and conduction bands overlap, by at least 0.66 eV.", "With spin–orbit coupling it has no gap, as the valence and conduction bands overlap by at least 0.36 eV. Without it there is none, as they overlap by at least 0.66 eV. The two overlaps come from different k-points, so a change in them needn't all be the coupling's."]}, "run_times": {"relaxation_and_ground_state": ["The learned potential PET-MAD, first guess at the structure, which DFT may not use (4 atoms): 15 s on 4 vCPUs (AMD EPYC).", "Our DFT code, r²SCAN single point, 7 runs: from 4 s (4 atoms, 5×5×5 k-mesh, spin-polarised) to 42 s (8 atoms, 256 k-points, spin-polarised, light settings) on 4 vCPUs, summing to 79 s.", "Our DFT code, r²SCAN relaxation, 2 runs (4 atoms, 4 steps): 3 s (8×8×8 k-mesh) and 7 s (15×15×15 k-mesh) on 4 vCPUs (AMD EPYC 9R45).", "Our DFT code, r²SCAN single point with band energies, 4 runs (4 atoms, 9×9×9 k-mesh): from 4 s (bands at 132 k-points) to 9 s (bands at 334 k-points) on 4 vCPUs, summing to 23 s.", "Our DFT code, r²SCAN single point with density of states (4 atoms, 13×13×13 k-mesh): 7 s on 4 vCPUs (AMD EPYC).", "Our DFT code, r²SCAN+SOC single point with density of states (4 atoms, 13×13×13 k-mesh): 7 s on 16 vCPUs (AMD EPYC).", "Our DFT code, r²SCAN+SOC single point with band energies (4 atoms, 13×13×13 k-mesh, bands at 9 k-points): 16 s on 4 vCPUs (AMD EPYC).", "Together these used 12 vCPU-minutes."]}}